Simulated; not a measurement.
{"formula": "Sb2SeS2", "space_group": "Pnma", "property": "lattice thermal conductivity", "of": {"temperature_K": 300}, "method": {"name": "harmonic phonons by finite displacements in r²SCAN+rVV10", "program": "Our DFT code for the forces and phonopy 4.13 for the interpolation, with our own scripts for the force constants and sums", "known_error": "In our tests of r²SCAN, 11 of 136 crystals with a measured structure had an imaginary mode, and in 7 crystals whose lowest mode was at 20i to 73i cm⁻¹, VASP's lay within 9 cm⁻¹ of it."}, "notes": ["The values leave out spin–orbit coupling.", "The remaining notes are on the crystal's structure and ground state.", "Without spin–orbit coupling, a narrow gap in r²SCAN+rVV10 of a compound of Sb, Te, Hg or Tl can be too wide as well as too narrow."], "caution": "Some of these results are doubtful; see the notes after them.", "structure": {"cell": {"a": 8.658, "b": 5.49, "c": 11.823}, "sites": [["Sb", "4c", 0.138, 0.25, 0.2345], ["Sb", "4c", 0.1504, 0.25, 0.9054], ["Se", "4c", 0.3411, 0.25, 0.0732], ["S", "4c", 0.3635, 0.25, 0.7662], ["S", "4c", 0.4018, 0.25, 0.3962]], "relaxed_in": "r²SCAN+rVV10", "starting_structure": "a calculated one from the Alexandria database"}, "values": {"conductivity_W_per_m_K": null}, "ground_state": {"method": "r²SCAN+rVV10", "program": "our DFT code", "energy_above_hull_meV_per_atom": 89, "magnetic_order": "none"}, "notes_on_the_results": {"notes": ["No conductivity was calculated, since the Boltzmann equation needs every phonon to be real.", "There are imaginary modes at 4 of the 8 wavevectors that were calculated. The lowest calculated mode is 111i cm⁻¹ at Γ. It has 61% of its kinetic energy on S and 39% on Sb, and moves the atoms mostly along b. S moves furthest. So the crystal would distort at 0 K, unless zero-point motion prevents it. Heat can make such a structure stable, which harmonic phonons can't show.", "The remaining notes are on the crystal's structure and ground state.", "Another structure of this formula, one built by analogy with a form of Sb₂Te₂Se, in space group R-3m, whose strongest bonds, judged by their lengths, form layers, lies 13 meV per atom below the crystal."]}, "run_times": {"this_property": ["Our DFT code, r²SCAN+rVV10 single point, 83 runs: from 19 s (20 atoms, 96 k-points) to 2.5 min (40 atoms, 48 k-points) on 16 vCPUs, summing to 1.7 h.", "Our DFT code, r²SCAN DFPT permittivity and Born charges with their ground state (20 atoms, 80 k-points, 400-point k-mesh for the density and further k-points of its own for the field's response): 3.2 min on 16 vCPUs (AMD EPYC).", "phonopy, phonon spectrum and thermal properties from given force constants (20 atoms): 3 s on 4 vCPUs (AMD EPYC).", "phonopy, phonon density of states from given force constants (20 atoms): 3 s on 4 vCPUs (AMD EPYC).", "Together these used 28 vCPU-hours."]}}